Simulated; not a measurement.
{"formula": "CePdIn2", "space_group": "Cmcm", "property": "plasma frequency and Fermi velocity", "method": {"name": "r²SCAN", "program": "The DFT code and BoltzTraP2 26.3.1", "known_error": "In our tests on 28 metals, its plasma frequencies missed the measured ones by 13% in the median and were mostly too high, most of all in the magnets Fe and FeSn, at 1.7 and 2.6 times the measured."}, "notes": ["BoltzTraP2 interpolated the bands from 505 irreducible k-points. The sums over the Fermi surface are at 300 K, without spin–orbit coupling. The plasma frequency is Drude's, unscreened. All electrons are taken to have one mean free path λ, which isn't calculated. Correlations that make electrons heavier are left out.", "These are the figures of the magnetic order that is given, and can change much with that order.", "Where Ce's 4f states lie at the Fermi level, their correlation can make the real velocity and plasma frequency far lower.", "The remaining notes are on the crystal's structure and ground state.", "r²SCAN leaves the 4f electron of trivalent Ce at the Fermi level, which can make an insulator a metal. A partly filled 4f shell has several states in r²SCAN, and a calculation can end in one that is up to 0.1 eV per atom above the lowest.", "r²SCAN can give a metal moments that are too large, or that the real one lacks, and can choose the wrong order."], "caution": "The crystal's structure or ground state is in some doubt; see the notes after the results.", "values": {"plasma_frequency_eV": 3.16, "rms_fermi_velocity_1e5_m_per_s": 3.62, "resistivity_times_mean_free_path_1e-16_ohm_m2": 19.5, "lowest_plasma_frequency_eV": 3.03, "highest_plasma_frequency_eV": 3.35, "resistivity_times_mean_free_path_along_best_axis_1e-16_ohm_m2": 18.1, "resistivity_times_mean_free_path_along_worst_axis_1e-16_ohm_m2": 21.5, "spin_polarisation_of_current_percent": -16}, "structure": {"cell": {"a": 4.666, "b": 10.686, "c": 7.478}, "sites": [["Ce", "4c", 0, 0.079, 0.25], ["Pd", "4c", 0, 0.7952, 0.25], ["In", "8f", 0, 0.3617, 0.0504]], "relaxed_in": "r²SCAN", "starting_structure": "a calculated one from the Materials Project"}, "ground_state": {"method": "r²SCAN", "program": "dft", "energy_above_hull_meV_per_atom": 0, "magnetic_order": "ferromagnetic", "kind_of_order_is_decided_in_this_method": false}, "notes_on_the_results": {"notes": ["The plasma frequency is 3.35 eV along b, 3.09 along c and 3.03 along a, with a root mean square of 3.16.", "The resistivity times λ is 18.1 × 10⁻¹⁶ Ω m² along b, 19.2 along c and 21.5 along a, with a harmonic mean of 19.5.", "The mean plasma frequency is 2.05 eV for the majority spin and 2.41 eV for the minority spin, which add in squares. In these sums the two spins have 0.33 and 0.35 states per eV and atom, with root-mean-square velocities of 3.37 and 3.84 × 10⁵ m/s. With one relaxation time, the current's spin polarisation is 16%, in favour of the minority spin.", "The remaining notes are on the crystal's structure and ground state.", "Learned potentials relaxed some other structures of this formula and put them higher, and DFT didn't calculate them, so one may still be lower.", "The magnetic order is undecided, since the lowest states are too close to rank with confidence.", "The magnetic order is in doubt, since the runs that ranked the orders may have filled the orbitals differently."]}, "run_times": {"this_property": ["r²SCAN single point with band energies, 5 runs (8 atoms, 540 k-points, spin-polarised): from 98 s (bands at 90 k-points) to 2.3 min (bands at 320 k-points) on 16 vCPUs (AMD EPYC), summing to 10 min.", "BoltzTraP2, band interpolation and Boltzmann transport, 3 runs (8 atoms, 15 bands): from 6 s (90 irreducible k-points) to 8 s (505 irreducible k-points) on 4 vCPUs, summing to 22 s.", "Together these used 2.8 vCPU-hours."]}}